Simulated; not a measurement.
{"property": "how strain changes a hop's barrier", "host": "zinc-blende BAs", "formula": "BAs", "defect": "an interstitial P", "symbol": "P_i", "method": "Plane-wave PAW DFT, in a supercell of 256 sites with one k-point away from Γ, Gaussian smearing of 0.01 eV and no symmetry, at 0 K and without vibrations, dispersion or spin–orbit coupling. The starts are the lowest form and the highest saddle of the lowest path for long-range travel that a search with elastic bands had found in r²SCAN, without strain and with an older build. r²SCAN relaxed the atoms to 0.005 eV/Å without strain, and to 0.01 at each strain of the series. The saddle, to twice those forces, came from a minimum-mode search that tested its curvature and order once but not its ends, and was mostly followed by relaxations across that mode and our own Newton steps along it. HSE06 and PBEsol each moved the atoms again, without strain. Each method has its own lattice and elastic constants, and its cutoff's middle is 450 eV in r²SCAN, 390 eV in HSE06 and 390 eV in PBEsol. Each relaxed cell was searched for lower electronic states. A strained one starts from the unstrained structure and magnetic order, so another form may come lower under strain. Dipoles come from the stress less the perfect supercell's, averaged over the defect's own symmetry. Charged formation energies have Kumagai and Oba's correction, with r²SCAN's static permittivity and its slope in the strain. Their dipoles take the band edge's own slope, in place of the program's estimated offset. A barrier is a plain difference of energies.", "known_error": "This kind missed its check against measurements. The main methods missed five measured migration volumes, all small, by 93% of their mean size on average. Only one was in a host with a gap, germanium, where r²SCAN has the right sign but over twice the size. No saddle's anisotropy was checked. A migration volume can depend on the supercell's size, mostly in oxides and Ge. In r²SCAN a larger supercell changed 13 of 77 migration volumes by over 10% and 0.5 Å³, with a median of 19% among those. Ten of them were among the 32 in oxides, and two among the five in Ge.", "definitions": "Strain and stress are positive in tension. The conventional cell's a lies along x and its b in the plane of x and y, and tensors are listed as xx, yy, zz, yz, xz and xy. The elastic dipole is minus the formation energy's slope in the strain, with the atoms' chemical potentials fixed. The relaxation volume is that energy's slope in the pressure, where 1 Å³ is 6.24 meV/GPa. It's the crystal's change of volume at a fixed number of sites. An atom's listed neighbours are only its nearest, and may leave out bonds that are over about a tenth longer. A charged defect's values depend on where its electrons go, and have the Fermi level tied to the valence band's top unless they name the conduction band. Where a strain splits either edge, dipoles and slopes take its mean. The barrier is the saddle's energy over the lowest form's, which needn't lie beside it, and leaves out the defect's formation. The migration dipole is the saddle's less the mean over the lowest form's orientations, and a positive migration volume means that pressure raises the barrier. Under biaxial strain the crystal is a film on the named plane with a free face, and under uniaxial stress a bar along the named direction with free sides, both by linear elasticity. Slopes are for the printed orientation under each equivalent plane or direction. The series takes at each sign the one that lowers the energy most, as if the defect could turn, and does so for the form and the saddle separately, so it gives the easiest copy of this hop, which needn't be enough for long-range travel. The barrier's slopes hold only while a strain splits the lowest form's orientations by less than kT.", "notes": ["Another saddle on the path lay within 0.15 eV of this one, and could become the highest under strain.", "This charge needn't be the stable one at a given Fermi level.", "The series has no value for the saddle at a biaxial strain of -2%, since its run didn't finish."], "host_crystal": {"space_group": "F-43m", "a_b_c_Å": {"r²SCAN": [4.785, 4.785, 4.785], "HSE06": [4.771, 4.771, 4.771], "PBEsol": [4.768, 4.768, 4.768]}, "volume_per_atom_Å3": {"r²SCAN": 13.69, "HSE06": 13.58, "PBEsol": 13.55}, "bulk_modulus_GPa": {"r²SCAN": 140, "HSE06": 146, "PBEsol": 140}, "elastic_constants_in_r²SCAN_GPa": {"C11": 289, "C12": 66, "C44": 157}, "band_gap_eV": {"r²SCAN": 1.38, "HSE06": 1.82, "PBEsol": 1.08}, "gap_under_pressure_meV_per_GPa": {"r²SCAN": -7.0, "HSE06": -6.7, "PBEsol": -7.1}}, "lowest_form": {"charge": 1, "net_spin_μB": 0, "structure_in_r²SCAN": {"point_group_within_0.04_Å": "m", "in_words": "One P has 3 B at 1.85 to 1.90 Å and 1 As at 2.29 Å, and lies 0.64 Å from a site of As, which in the perfect crystal has 4 neighbours at a mean 2.07 Å. One B has 1 B at 1.58 Å and 3 As at 2.00 to 2.13 Å, and lies 0.88 Å from a site of B, which in the perfect crystal has 4 neighbours at a mean 2.07 Å. One B has 1 B at 1.58 Å, 1 P at 1.85 Å and 1 As at 1.93 Å, and lies 0.80 Å from a site of B, which in the perfect crystal has 4 neighbours at a mean 2.07 Å. In all, the count of empty sites is 0, and that of guests and atoms off their own sites 4.", "nearest_atoms_Å": ["B -1.11 0.44 0.44", "B 0.36 0.84 0.84", "As -0.63 -1.03 -1.03", "P 1.38 -0.25 -0.25", "B 2.14 0.86 -1.59", "B 2.14 -1.59 0.86", "As 0.95 2.14 2.14", "As -1.84 -0.44 2.08", "As -1.84 2.08 -0.44"]}, "Bader_charges_and_volumes_in_r²SCAN": "P -0.87 e and 17.3 Å³; B +0.42 e and 7.1 Å³; B +0.01 e and 9.1 Å³; the perfect host's As -0.21 e and 18.7 Å³; the perfect host's B +0.21 e and 8.7 Å³", "elastic_dipole_eV": {"r²SCAN": [37.5, 17.1, 17.1, -0.6, 1.3, 1.3], "HSE06": [37.3, 17.4, 17.4, -0.5, 1.0, 1.0], "PBEsol": [34.9, 16.9, 16.9, -0.4, 1.3, 1.3]}, "relaxation_volume_Å3": {"r²SCAN": 27.3, "HSE06": 26.5, "PBEsol": 26.2}, "relaxation_volume_with_the_Fermi_level_at_the_conduction_band_Å3": {"r²SCAN": 26.2, "HSE06": 25.4, "PBEsol": 25.0}}, "saddle": {"charge": 1, "net_spin_μB": 0, "structure_in_r²SCAN": {"point_group_within_0.04_Å": "1", "in_words": "One P lies between the sites, with 1 B at 1.86 Å and 1 As at 2.11 Å. One As lies between the sites, with 1 B at 1.96 Å, 1 P at 2.11 Å and 2 B at 2.24 to 2.29 Å. A site of As, which in the perfect crystal has 4 neighbours at a mean 2.07 Å, is empty, with 2 B at 2.17 to 2.22 Å and 2 B at 2.37 to 2.42 Å from its middle. The host's other largest moves are B by 0.35 Å and B by 0.31 Å.", "nearest_atoms_Å": ["As -0.76 0.70 -0.11", "P 0.79 -0.72 -0.10", "B 1.39 -1.35 1.54", "B -1.44 1.43 1.58", "B 1.25 1.25 -1.04", "B -1.31 -1.24 -1.08"]}, "Bader_charges_and_volumes_in_r²SCAN": "P -0.44 e and 16.3 Å³; As -0.10 e and 16.8 Å³", "elastic_dipole_eV": {"r²SCAN": [22.4, 19.8, 16.0, 1.2, 0.6, -12.0], "HSE06": [22.3, 20.3, 15.7, 0.3, 1.4, -11.9], "PBEsol": [22.1, 17.5, 15.5, 1.7, 1.6, -11.4]}, "relaxation_volume_Å3": {"r²SCAN": 22.1, "HSE06": 21.4, "PBEsol": 20.9}, "relaxation_volume_with_the_Fermi_level_at_the_conduction_band_Å3": {"r²SCAN": 21.0, "HSE06": 20.3, "PBEsol": 19.8}}, "hop": {"largest_moves_between_its_ends": "As by (0.7, 0.7, 0.0) Å and P by (-0.7, -0.7, 0.0) Å", "barrier_eV": {"r²SCAN": 1.44, "HSE06": 1.29, "PBEsol": 1.09}, "migration_dipole_eV": {"r²SCAN": [-1.5, -4.1, -8.0, 1.2, 0.6, -12.0], "HSE06": [-1.8, -3.8, -8.3, 0.3, 1.4, -11.9], "PBEsol": [-0.8, -5.5, -7.5, 1.7, 1.6, -11.4]}, "migration_volume_Å3": {"r²SCAN": -5.2, "HSE06": -5.1, "PBEsol": -5.2}, "slopes_of_the_barrier": {"meV_per_%_of_biaxial_strain": {"(0 0 1)": {"r²SCAN": 20, "HSE06": 16, "PBEsol": 25}, "(0 1 0)": {"r²SCAN": 76, "HSE06": 83, "PBEsol": 55}, "(1 0 0)": {"r²SCAN": 114, "HSE06": 113, "PBEsol": 125}}, "meV_per_%_of_strain_under_uniaxial_stress": {"[1 1 0]": {"r²SCAN": 132, "HSE06": 129, "PBEsol": 129}, "[1 -1 0]": {"r²SCAN": -112, "HSE06": -114, "PBEsol": -105}, "[1 0 -1], [0 1 1]": {"r²SCAN": 44, "HSE06": 54, "PBEsol": 44}, "[0 1 -1]": {"r²SCAN": 68, "HSE06": 58, "PBEsol": 78}, "[1 0 1]": {"r²SCAN": 31, "HSE06": 26, "PBEsol": 10}}}, "classical_rates_with_an_assumed_prefactor_of_1e13_per_s": {"at_400_°C": {"log10_of_hops_per_s": {"r²SCAN": 2.2, "HSE06": 3.3, "PBEsol": 4.8}, "factor_at_1_GPa_of_pressure": {"r²SCAN": 1.7, "HSE06": 1.7, "PBEsol": 1.8}, "range_of_the_methods_in_decades": 2.6}}}, "agreement_of_the_methods": "Each of the defect's volumes and slopes has 3 methods. Of the 13 that aren't close to zero, they agree on every sign, and their range is a median 8% of the largest size.", "series_in_r²SCAN": {"hydrostatic_pressure": {"volume_change_%": [-1.5, 0.0, 1.5], "pressure_GPa": [2.18, 0.0, -2.04], "lowest_form": {"mean_distance_from_P_to_its_3_nearest_B_Å": [1.878, 1.885, 1.892]}, "saddle": {"mean_distance_from_P_to_its_1_nearest_B_Å": [1.851, 1.856, 1.86]}, "barrier_eV": [1.373, 1.442, 1.509]}, "biaxial_strain_on_(0 0 1)_unless_another_is_named": {"strain_%": [-2.0, -1.0, 0.0, 1.0, 2.0], "stress_GPa": [-7.02, -3.38, 0.0, 3.12, 6.01], "volume_change_per_unit_strain": 1.54, "lowest_form": {"plane": ["(1 0 0)", "(1 0 0)", null, "(0 0 1)", "(0 0 1)"], "mean_distance_from_P_to_its_3_nearest_B_Å": [1.866, 1.876, 1.885, 1.892, 1.898]}, "saddle": {"plane": [null, "(1 0 0)", null, "(0 0 1)", "(0 0 1)"], "mean_distance_from_P_to_its_1_nearest_B_Å": [null, 1.864, 1.856, 1.861, 1.868]}, "barrier_eV": [null, 1.517, 1.442, 1.563, 1.689]}, "uniaxial_stress_along_[1 1 0]_unless_another_is_named": {"strain_%": [-1.0, 0.0, 1.0], "stress_GPa": [-3.29, 0.0, 3.1], "volume_change_per_unit_strain": 0.76, "lowest_form": {"direction": ["[0 1 1]", null, "[1 1 0]"], "mean_distance_from_P_to_its_3_nearest_B_Å": [1.883, 1.885, 1.887]}, "saddle": {"direction": ["[1 1 0]", null, "[1 -1 0]"], "mean_distance_from_P_to_its_1_nearest_B_Å": [1.857, 1.856, 1.857]}, "barrier_eV": [1.414, 1.442, 1.404]}}, "run_times": ["r²SCAN relaxation and search for lower states of the perfect supercell, in the DFT code (256 atoms): 276 s on 16 vCPUs (AMD EPYC).", "r²SCAN relaxation and search for lower states, in the DFT code (257 atoms): 472 s on 16 vCPUs (AMD EPYC 9755).", "r²SCAN relaxations and searches for lower states under strain of the perfect supercell, in the DFT code, 6 runs (256 atoms): 374 to 1,316 s each on 16 vCPUs (AMD EPYC, Intel Xeon).", "r²SCAN relaxations and searches for lower states under strain, in the DFT code (257 atoms): 3,817 s on 16 vCPUs (Intel Xeon Platinum 8488C).", "r²SCAN saddle search and search for lower states, in the DFT code (257 atoms): 2,243 s on 16 vCPUs (AMD EPYC 9755).", "r²SCAN saddle searches and searches for lower states under strain, in the DFT code (257 atoms): 9,771 s on 16 vCPUs (Intel Xeon 6975P-C).", "HSE06 relaxation and search for lower states of the perfect supercell, in the DFT code (256 atoms): 41 s on one H200.", "HSE06 relaxation and search for lower states, in the DFT code (257 atoms): 60 s on one H100.", "HSE06 saddle search and search for lower states, in the DFT code (257 atoms): 60 s on one H100.", "PBEsol relaxation and search for lower states of the perfect supercell, in the DFT code (256 atoms): 328 s on 16 vCPUs (AMD EPYC 9755).", "PBEsol relaxation and search for lower states, in the DFT code (257 atoms): 260 s on 16 vCPUs (Intel Xeon 6975P-C).", "PBEsol saddle search and search for lower states, in the DFT code (257 atoms): 494 s on 16 vCPUs (Intel Xeon 6975P-C)."]}